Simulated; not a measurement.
{"formula": "ZrAu3Zn2", "space_group": "P-3m1", "property": "Mössbauer parameters", "of": {"nucleus": "197Au"}, "method": {"name": "r²SCAN", "program": "dft", "known_error": "Those of linear gold(I) were 11 to 38% too small, and those of square-planar gold(III) up to 1.9 mm/s off, most of all where the measured one is near zero."}, "notes": ["Spin–orbit coupling is left out, which can move the gradients at and beside Au. In our tests it moved some heavy elements' by next to nothing, and Bi's in Bi₂Se₃ by over half.", "The line was fitted to shifts from −1.47 to +2.45 mm/s, so one outside that range may be further off."], "caution": "Some of these results are doubtful; see the notes after them.", "values": {"sites": {"Au1": {"isomer_shift_mm_per_s": null, "quadrupole_splitting_mm_per_s": 0.92, "Vzz_1e21_V_per_m2": 8.63, "asymmetry": 0, "Vzz_axis": "along c (towards a neighbouring Zn)"}, "Au2": {"isomer_shift_mm_per_s": null, "quadrupole_splitting_mm_per_s": 0.29, "Vzz_1e21_V_per_m2": 2.73, "asymmetry": 0, "Vzz_axis": "along c (along its bonds to Zn and Zr)"}, "Au3": {"isomer_shift_mm_per_s": null, "quadrupole_splitting_mm_per_s": 0.72, "Vzz_1e21_V_per_m2": 6.76, "asymmetry": 0, "Vzz_axis": "along c (along its bonds to Zn and Zr)"}}}, "structure": {"cell": {"a": 4.539, "c": 11.547}, "sites": [["Zr", "2d", "1/3", "2/3", 0.1739], ["Au", "2c", 0, 0, 0.2737], ["Au", "2d", "1/3", "2/3", 0.4279], ["Au", "2d", "1/3", "2/3", 0.928], ["Zn", "1a", 0, 0, 0], ["Zn", "1b", 0, 0, 0.5], ["Zn", "2d", "1/3", "2/3", 0.6731]], "relaxed_in": "r²SCAN", "starting_structure": "a calculated one from the Alexandria database"}, "ground_state": {"method": "r²SCAN", "program": "dft", "energy_above_hull_meV_per_atom": 29, "magnetic_order": "none"}, "notes_on_the_results": {"notes": ["The parameters are for atoms at rest. Velocities are for the γ ray of 77.3 keV. The splitting has the sign of eQVzz, for the ground level's tabulated quadrupole moment Q of +547 mb (Stone, IAEA, INDC(NDS)-0833, 2021). A site's number counts its element's sites in the structure's order.", "At Au1 the isomer shift comes out as +4.96 mm/s.", "At Au1, a coarser mesh of k-points changes the quadrupole splitting by 0.05 mm/s.", "At Au2 the isomer shift comes out as +2.10 mm/s.", "At Au3 the isomer shift comes out as +4.71 mm/s.", "By Löwdin's projections in the DFT code, Au1's d orbitals hold 9.66 electrons, and dxy + dx²−y² − (dxz + dyz)/2 − dz² is −0.02, with z along the axis of Vzz; Au2's d orbitals hold 9.75 electrons, and dxy + dx²−y² − (dxz + dyz)/2 − dz² is +0.04, with z along the axis of Vzz; Au3's d orbitals hold 9.62 electrons, and dxy + dx²−y² − (dxz + dyz)/2 − dz² is +0.02, with z along the axis of Vzz. These counts move charge from anions to cations, so they compare only between sites with like neighbours, and to about 0.03 electron. A positive imbalance makes Vzz more positive, but uneven p orbitals, which aren't counted, often outweigh it.", "The isomer shift is against a source in Pt, from the density at the nucleus by a straight line that is fitted to the measured shifts of 12 sites. It misses those by nearly a fifth of their range, so the shift isn't given as a value."]}, "run_times": {"this_property": ["r²SCAN single point with electric field gradients (12 atoms, 1,125 k-points): 57 s on 4 vCPUs (Intel Xeon).", "r²SCAN single point with electric field gradients on a coarser k-mesh as a check (12 atoms, 605 k-points): 56 s on 4 vCPUs (Intel Xeon).", "r²SCAN single point (12 atoms, 605 k-points): 16 s on 16 vCPUs (AMD EPYC).", "Together these used 12 vCPU-minutes."]}}